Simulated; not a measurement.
{"formula": "Tl3MnHf2Se6", "space_group": "C2/m", "property": "electric field gradients and quadrupole couplings", "method": {"name": "r²SCAN+rVV10", "program": "dft", "known_error": "In our tests on 74 crystals, none a known magnet or with a U, 83 quadrupole couplings lay typically 10% from the measured ones, but small ones can be far off, and in four salts with nearly degenerate d orbitals Fe's Mössbauer splittings were mostly 1.6 to 3 times too large."}, "notes": ["The gradients are for atoms at rest. Vzz is the tensor's principal value of largest size. A coupling is the size of eQVzz/h, for the isotope's tabulated quadrupole moment Q (Stone, IAEA, INDC(NDS)-0833, 2021). A site's number counts its element's sites in the structure's order.", "Spin–orbit coupling is left out, which can move the gradients at and beside Tl and Hf. In our tests it moved some heavy elements' by next to nothing, and Bi's in Bi₂Se₃ by over half.", "We haven't compared a gradient at Tl1 and Tl2 with measurement, so the known error doesn't cover it.", "The gradients are those of the magnetic state, whose order, uneven filling of the orbitals or slight distortion can give a site a gradient or an asymmetry that the structure's symmetry forbids. Where it makes a site's atoms differ, the largest is given. An NQR line leaves out the hyperfine field of that order, which would split it.", "The remaining notes are on the crystal's structure and ground state.", "Without a U, r²SCAN+rVV10 can turn an insulating sulfide or selenide with moments into a metal, as r²SCAN did GaV₄S₈ in our tests, though most such metals had no gap in HSE06 either.", "r²SCAN+rVV10 can give a metal moments that are too large, or that the real one lacks, and can choose the wrong order."], "caution": "Some of these results are doubtful; see the notes after them.", "structure": {"cell": {"a": 6.571, "b": 11.376, "c": 8.519, "beta": 104.71}, "sites": [["Tl", "2a", 0, 0, 0], ["Tl", "4g", 0, 0.3326, 0], ["Mn", "2d", 0, 0.5, 0.5], ["Hf", "4h", 0, 0.1666, 0.5], ["Se", "4i", 0.2252, 0, 0.6862], ["Se", "8j", 0.2297, 0.3318, 0.6867]], "relaxed_in": "r²SCAN+rVV10", "starting_structure": "a calculated one from the Alexandria database"}, "values": {"sites": {"Tl1": {"Vzz_1e21_V_per_m2": 8.51, "asymmetry": 0.09}, "Tl2": {"Vzz_1e21_V_per_m2": 7.75, "asymmetry": 0.07}, "Mn": {"Vzz_1e21_V_per_m2": -0.11, "asymmetry": 0.42, "Vzz_axis": "at 27° to its shortest bond (to Se)", "isotope": "55Mn", "quadrupole_coupling_size_MHz": 0.869, "highest_NQR_line_MHz": 0.253}, "Hf": {"Vzz_1e21_V_per_m2": -2.81, "asymmetry": 0.07, "isotope": "177Hf", "quadrupole_coupling_size_MHz": 229, "highest_NQR_line_MHz": 49.0}, "Se1": {"Vzz_1e21_V_per_m2": 4.0, "asymmetry": 0.65}, "Se2": {"Vzz_1e21_V_per_m2": 4.14, "asymmetry": 0.62}}}, "ground_state": {"method": "r²SCAN+rVV10", "program": "dft", "energy_above_hull_meV_per_atom": 28, "magnetic_order": "ferromagnetic", "kind_of_order_is_decided_in_this_method": false}, "notes_on_the_results": {"notes": ["At Mn, a coarser mesh of k-points changes the gradient by 8%.", "By Löwdin's projections, Mn's d orbitals hold 5.37 electrons, and dxy + dx²−y² − (dxz + dyz)/2 − dz² is +0.01, with z along the axis of Vzz. These counts move charge from anions to cations, so they compare only between sites with like neighbours, and to about 0.03 electron. A positive imbalance makes Vzz more positive, but uneven p orbitals, which aren't counted, often outweigh it.", "At Tl1, Tl2, Hf, Se1 and Se2, a coarser mesh of k-points may change the gradient by up to a quarter, or by 0.04 × 10²¹ V/m² where it is small.", "The remaining notes are on the crystal's structure and ground state.", "The magnetic order is undecided, since the lowest states are too close to rank with confidence.", "The ground state's Fermi level lies about 0.5 eV above a gap of about 0.6 eV, with 1 electron between them for every 12 atoms."]}, "run_times": {"this_property": ["r²SCAN+rVV10 single point with electric field gradients, 2 runs (12 atoms, spin-polarised): 30 s (288 k-points) and 70 s (700 k-points) on 16 vCPUs (AMD EPYC).", "r²SCAN+rVV10 single point (12 atoms, 320 k-points, spin-polarised): 4.8 min on 16 vCPUs (Intel Xeon).", "Together these used 1.7 vCPU-hours."]}}